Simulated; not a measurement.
{"material": "amorphous Al₇₅Hf₂₅ oxynitride with 12% N", "nominal_atomic_percent": {"Al": 29.61, "Hf": 9.87, "N": 7.26, "O": 53.26}, "how_its_cells_were_made": "The learned potential PET-MAD-S 1.6 cooled 6 melts of about 99 atoms (starting temperature 3900 to 4400 K) at 85 to 96 K/ps, with its pressure corrected to DFT's, to 45% of their starting temperature, and then to 300 K in a few ps. VASP, in r²SCAN+rVV10 without spin, then relaxed each glass's atoms and volume at 0 K. Springs kept the hot anions from pairing. So fast a quench leaves more disorder than a real glass has, and the composition may really crystallise or unmix.", "cells": 6, "density": {"method": "The volume that VASP's r²SCAN+rVV10 gave after the learned potential's quench.", "known_error": "It was 4% from the measured density (root mean square) in 45 oxide glasses and dense films.", "g_per_cm3": 5.19}, "thermal_conductivity": {"method": "Calculated by the harmonic theory of Allen and Feldman, in r²SCAN+rVV10 without spin, by our plane-wave PAW DFT code. That relaxed each cell's atoms again at its volume, to 0.003 eV/Å, and found its force constants by perturbation theory, at 500 eV and Γ. They were interpolated to 4×4×4 wavevectors, with the long-ranged forces of the Born charges. A mode's diffusivity sums its couplings to the others by the heat flux, and we gave that sum's delta function a Gaussian's standard deviation of 1.4 to 1.5 meV, which is four spacings of the lower half of the modes. The modes have Bose–Einstein statistics, and the structure is frozen at every temperature. Anharmonicity, the long free paths of sound waves, any electrons' heat and a film's interfaces are left out.", "known_error": "It usually reads low, and it failed its check on films. For about 55 bulk oxide glasses at room temperature, it gave a median 0.8 of the measured value, and 0.65 to 1.1 for eight in ten. About a quarter of those were measured as diffusivities, which we multiplied by our own heat capacities. For 19 oxide and nitride films the median was 0.8 too, but that range was 0.5 to 1.6, and it predicted the changes between one laboratory's films no better than assuming none. In–Zn and In–Ga–Zn oxides read 0.45 to 0.75, and no oxide of Hf or Zr could be checked. Other temperatures are nearly unchecked, and the cold values can be much lower still, as Si₃N₄'s was at 100 K.", "numerical_tests": "In tests on three to fourteen oxide cells each, other k-points, a higher cutoff or HSE06 moved the value at 300 K by under 2%. Twice the atoms moved Al₂O₃'s by 2%, and SiO₂'s by −1 ± 8%. VASP's force constants, with our own sum, agreed within 3% in two cells.", "at_300_k_w_per_m_k": 1.04, "its_standard_error_over_the_cells": 0.02, "by_cell_at_300_k_w_per_m_k": {"1": 1.04, "2": 0.979, "3": 1.09, "4": 1.05, "5": 1.06, "6": 1.01}, "thermal_diffusivity_at_300_k_mm2_per_s": 0.421, "by_temperature_w_per_m_k": {"100 K": 0.391, "150 K": 0.616, "200 K": 0.798, "250 K": 0.935, "300 K": 1.04, "400 K": 1.17, "500 K": 1.25, "600 K": 1.3}}, "minimum_thermal_conductivity": {"method": "Cahill and Pohl's formula, for comparison, with the speeds of sound from Voigt's averages of VASP's r²SCAN+rVV10 elastic constants. For those a learned potential proposed how the ions follow a strain.", "known_error": "For about 75 oxides and nitrides, the value at 300 K was a median 1.0 times the measured one, and 0.7 to 1.6 for eight in ten. Such cells' Young's moduli average about a fifth under the measured ones, so the speeds are probably a tenth low.", "longitudinal_and_transverse_speeds_km_per_s": [6.6, 3.52], "at_300_k_w_per_m_k": 1.2, "at_high_temperature_w_per_m_k": 1.5}, "thermodynamics": {"method": "Our harmonic sums over the same r²SCAN+rVV10 modes of our DFT code, at constant volume.", "known_error": "They weren't checked against measurements. They leave out anharmonicity, expansion, the glass transition and the configurational entropy.", "heat_capacity_j_per_g_k": {"100 K": 0.151, "150 K": 0.254, "200 K": 0.344, "250 K": 0.418, "300 K": 0.475, "400 K": 0.553, "500 K": 0.599, "600 K": 0.628}, "vibrational_entropy_at_300_k_j_per_k_and_mole_of_atoms": 14.8, "zero_point_energy_mev_per_atom": 85.0}, "vibrations": {"method": "Our sums over the same harmonic r²SCAN+rVV10 modes and Allen–Feldman diffusivities of our DFT code, with the cells pooled. A participation ratio is 1 where all atoms share a mode's energy equally.", "known_error": "They weren't checked against measurements. In four cells of various glasses, VASP's wavenumbers agreed within about 5 cm⁻¹ (root mean square). So small a cell describes the lowest band poorly, and overstates a localised mode's participation ratio.", "columns": ["per cent of the modes", "their mean diffusivity in mm²/s", "per cent of the conductivity at 300 K", "their mean participation ratio at Γ", "per cent of the infrared intensity at Γ, by the Born charges of every cell"], "by_wavenumber_per_cm": {"0 to 100": [4.4, 0.722, 11.2, 0.14, 0.4], "100 to 200": [12.3, 0.434, 18.0, 0.28, 2.9], "200 to 300": [14.1, 0.47, 20.8, 0.45, 6.3], "300 to 400": [14.0, 0.453, 17.8, 0.45, 10.7], "400 to 500": [13.0, 0.408, 13.0, 0.42, 14.0], "500 to 600": [12.4, 0.342, 8.7, 0.39, 19.8], "600 to 700": [10.8, 0.275, 5.0, 0.32, 21.9], "700 to 800": [9.2, 0.27, 3.3, 0.28, 12.7], "800 to 900": [6.8, 0.245, 1.7, 0.18, 7.8], "900 to 1000": [2.8, 0.211, 0.5, 0.09, 3.3], "1000 to 1100": [0.2, 0.043, 0.0, 0.02, 0.2]}}, "dielectric_response": {"method": "Perturbation theory in r²SCAN+rVV10 by our DFT code, on a shifted 2×2×2 mesh, with the ions' part from the harmonic modes at Γ. One soft mode can dominate that part in a cell, so these are medians over every cell.", "known_error": "These weren't themselves checked against measurements. In 356 oxide cells both constants were a median 2% above those of a method in VASP, whose static constant erred by about 25% against measured oxides. That one was 1.6 to 1.8 times too high for five of nine films with much La or Zr, and only 0.4 to 0.6 of the four highest measured constants, those of Nb₂O₅, SrTa₂O₆, LaLuO₃ and a bismuth borate.", "electronic_dielectric_constant": 3.51, "static_dielectric_constant": 11.4, "mean_born_charges_e": {"Al": 2.84, "Hf": 4.54, "N": -2.5, "O": -2.09}}, "run_times": ["r²SCAN+rVV10 relaxation, perturbation theory with a field and Allen–Feldman sums in our DFT code, 6 runs (96 to 101 atoms): 288 to 451 s each on 16 vCPUs (AMD EPYC)."]}